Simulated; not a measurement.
{"property": "adsorption energy", "adsorbate": "SiMe3(NC4H8)", "adsorbate_name": "trimethyl(pyrrolidino)silane", "adsorbate_formula": "C7H17NSi", "surface": "bare Cu(111)", "series": ["Adsorption of trimethylsilyl compounds, Me3SiX, on bare Cu(111), changing the group X", "Adsorption of SiMe3(NC4H8) on the close-packed faces of bare metals, changing the metal", "Adsorption of SiMe3(NC4H8) on the metals, nitrides and oxides that meet in selective deposition, changing the surface"], "definition": "The energy of the slab with one adsorbate, less those of the relaxed clean slab and the free adsorbate, so that a negative one means binding. It has no zero-point, thermal or spin–orbit term.", "method": "Plane-wave PAW DFT, with a dipole correction and Gaussian smearing of 0.2 eV, extrapolated to none. r²SCAN+rVV10 relaxed the slabs at a cutoff of 570 eV with a shifted 2×2 mesh, and their energies are single points with a shifted 3×3 mesh. rev-vdW-DF2 and vdW-DF2 each relaxed the lowest structure and its references again, with no search of its own (so a looser form may be lower in it) and with the slab scaled to its own lattice, at 510 eV (570 for vdW-DF2). The free adsorbate is in a box, at Γ with 0.01 eV of smearing, relaxed from a conformer that the learned potential OrbMol chose. The DFT code's cutoffs are the middle of a smooth edge, and its single points have its search for lower electronic states. The slab's runs have no spin.", "slab": "The slab was cut from the bulk crystal, with 4 atomic layers. The lowest 2 are held at the bulk's places. Its pattern was then repeated in a wider cell. Its cell has 108 Cu, and one adsorbate on one side, which is 0.67 per nm².", "search": "The learned potential PET-MAD with D3 and another learned potential proposed poses from 240 starts and 48 further moves. DFT took a few steps in 10 trials, and went on to relax 4. The search was for the whole molecule, and didn't look for its reactions, whose products may lie much lower. Starts were put in contact, so a barrier may lie between the gas and a structure here.", "known_errors": "Against 16 measured energies of NH₃ and small organic molecules on Cu, Ag, Au and Pt, r²SCAN+rVV10 failed our check. It missed them by 0.22 eV on average (31% of their mean), always binding too strongly, and changes between like cases by 0.22 eV (42%). The other methods' errors in the energies were 11% in rev-vdW-DF2, 34% in vdW-DF2 and 55% in RPBE (4 cases). None of those adsorbates had Si. Against the RPA on its own structures, on Cu, Ru, Mo and TiN, r²SCAN+rVV10 bound molecules more strongly by 0.42 eV on average (44%, in 38 cases), and atoms and radicals by 0.45 eV (12%, in 17). rev-vdW-DF2 did so by 21% and 13%. In 70 random cases, two searches that were at least as thorough as this one differed by over 0.05 eV in five (by up to 1.2 eV, or about 50%), and in a sixth only one of them found a minimum with the molecule whole. So a lower structure is missed in a few per cent or more. In 25 cases, 1.3 to 2 times the area moved the energy by 0.02 eV on average (1%), and 0.19 at most. On ten metallic faces two more held layers moved CO's and O's energies by 0.06 eV on average (2%), and by 0.13 at most.", "notes": ["Relaxed again without the slab, the molecule ended 0.01 eV below its first form in r²SCAN+rVV10, and the energies count from that lower one, which needn't be the lower in the other functionals."], "adsorption_energy_eV": {"r²SCAN+rVV10": -1.06, "rev-vdW-DF2": -0.81, "vdW-DF2": -0.64}, "agreement": "The 3 functionals agree on the sign. They span 0.42 eV, or 40% of r²SCAN+rVV10's value.", "log10_of_the_desorption_rate_per_s": {"about": "Only an estimate, which takes the binding energy for the barrier. Its prefactor of 1e16 per second is assumed, and could be off by two or three powers of ten. Each 0.1 eV of error in the energy is about another, and r²SCAN+rVV10 mostly binds too strongly, so the true rate is probably higher, and may lie outside the range. A reaction may come first.", "150 °C": {"r²SCAN+rVV10": 3, "range_over_the_functionals": [3, 8]}, "300 °C": {"r²SCAN+rVV10": 7, "range_over_the_functionals": [7, 10]}}, "in_r²SCAN+rVV10": {"geometry": {"about": "A bond here is a distance within 0.4 Å of the sum of two covalent radii, or 0.3 Å with H.", "binding": "Its N is bonded to 1 Cu of the surface.", "bonds_to_the_surface": {"adsorbate N (which had bonds to 2 C and 1 Si) to surface Cu": {"ang": [2.36], "bond_index_ICOBI": [0.15]}}, "height_of_its_lowest_N_over_the_outermost_Cu_ang": 2.63, "its_most_changed_bonds_free_and_adsorbed_ang": {"Si–N": [[1.724, 1.793]], "C–N": [[1.464, 1.506], [1.47, 1.501]], "C–H": [[1.093, 1.103], [1.098, 1.105], [1.103, 1.097], [1.093, 1.098]]}, "angles_free_and_adsorbed_deg": {"at its bonded N": [[110.1, 122.2, 123.8], [106.3, 109.3, 111.0]]}, "largest_move_in_the_slab_but_for_H_ang": {"Cu": 0.28}, "shortest_distance_to_its_periodic_images_ang": 6.42}, "parts_of_the_energy_eV": {"straining_the_slab": 0.16, "straining_the_adsorbate": 0.24, "between_its_periodic_images_without_the_slab": 0.0, "joining_the_two_in_those_shapes": -1.46}, "rVV10's_term_within_the_whole_eV": -0.71, "bader_charges_e": {"net_on_the_adsorbate's_atoms": 0.01, "at_its_closest_bonds_before_and_after": {"adsorbate N (which had bonds to 2 C and 1 Si)": [-1.51, -1.4], "surface Cu": [-0.03, 0.14]}}, "dipole_of_the_free_adsorbate_debye": 0.63, "work_function_clean_and_covered_eV": [4.94, 3.94], "d_band_centre_of_the_clean_site_from_the_fermi_level_eV": {"Cu": -2.6}, "other_relaxed_structures": [{"binding": "Its H is near enough to the surface's Cu for a long or partial bond.", "closest_bonds": ["adsorbate H (which had bonds to 1 C) to surface Cu, 2.04 Å"], "energy_from_the_same_zero_eV": -0.96}], "structure": {"about": "In Å, from the slab's nearest atom, with z along the outward normal.", "cell_ang": [[13.081, 0.0, 0.0], [-6.541, 11.329, 0.0], [0.0, 0.0, 30.0]], "adsorbate": ["Si -2.55 2.53 3.62", "C -1.42 3.94 3.17", "H -1.75 4.46 2.26", "H -1.43 4.68 3.98", "H -0.38 3.64 3.01", "C -4.33 2.98 3.36", "H -4.53 3.27 2.32", "H -5.02 2.17 3.61", "H -4.58 3.84 3.98", "C -2.27 2.14 5.43", "H -2.54 3.02 6.02", "H -2.87 1.31 5.80", "H -1.22 1.92 5.65", "C -1.00 -0.75 3.78", "C -2.30 -1.29 3.21", "C -3.14 -0.04 3.02", "N -2.17 1.06 2.66", "C -0.80 0.53 2.99", "H -1.11 -0.54 4.85", "H -0.16 -1.44 3.65", "H -2.11 -1.76 2.23", "H -2.80 -2.03 3.83", "H -3.90 -0.14 2.24", "H -3.66 0.20 3.95", "H -0.20 1.28 3.52", "H -0.25 0.32 2.06"], "nearest_atoms_of_the_slab": ["Cu 0.00 0.00 0.00", "Cu -2.19 -1.27 -0.01", "Cu -4.40 0.01 0.00", "Cu -2.21 1.29 0.31", "Cu -2.19 3.80 0.00", "Cu -4.39 2.53 0.01", "Cu -0.01 5.06 0.01", "Cu -4.38 5.06 0.01", "Cu -2.20 6.32 0.02", "Cu -2.20 -3.77 0.02", "Cu 0.00 2.54 0.01", "Cu -6.57 3.79 0.02", "Cu -0.01 -2.52 0.02", "Cu -4.38 -2.51 0.01", "Cu 2.17 1.27 0.02", "Cu 2.17 -1.25 0.03", "Cu -6.56 -1.25 0.03", "Cu -6.57 1.27 0.02"]}}, "as_the_other_functionals_relaxed_it": {"rev-vdW-DF2": {"lattice_longer_by_percent": 1.3, "binding": "Its N is near enough to the surface's Cu for a long or partial bond.", "distance_from_its_N_to_Cu_ang": 2.56}, "vdW-DF2": {"lattice_longer_by_percent": 5.4, "binding": "No atom of it is within bonding distance of the surface, and it has no ordinary hydrogen bond.", "distance_from_its_H_to_Cu_ang": 2.56}}, "orbital_levels_from_the_vacuum_eV": {"about": "An empty level within 1.2 eV of the vacuum is left out.", "r²SCAN+rVV10": {"free_adsorbate": {"highest_filled": -4.74}}}, "runs_below": "They are those on the slab with its adsorbate, and any that ran out of memory. The references' had like inputs, and are left out with their warnings. The first steps were stopped after six on purpose, which the DFT code can call a failure.", "run_times": ["run in the DFT code that needed more memory, 3 runs: 47 to 160 s each on 8 vCPUs (AMD EPYC, Intel Xeon).", "relaxations with a learned potential, and not DFT (134 atoms): 56 s on one shared H100.", "search for poses with the learned potential PET-MAD-S 1.6.0 and D3 (134 atoms): 1,947 s on 16 vCPUs (AMD EPYC).", "r²SCAN+rVV10 first steps from several poses in the DFT code, 3 runs (134 atoms): 1,020 to 2,525 s each on 8 vCPUs (AMD EPYC).", "r²SCAN+rVV10 relaxation, 4 runs (134 atoms): 210 to 1,004 s each on 8 vCPUs (AMD EPYC).", "r²SCAN+rVV10 single point, 3 runs (134 atoms): 574 to 1,233 s each on 16 vCPUs (AMD EPYC, Intel Xeon).", "rev-vdW-DF2 relaxation (134 atoms): 1,564 s on 8 vCPUs (AMD EPYC).", "rev-vdW-DF2 single point (134 atoms): 197 s on 16 vCPUs (AMD EPYC).", "vdW-DF2 relaxation (134 atoms): 548 s on 16 vCPUs (AMD EPYC).", "vdW-DF2 single point (134 atoms): 124 s on 32 vCPUs (AMD EPYC)."]}